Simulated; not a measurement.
{"formula": "CePrH2Cl4", "space_group": "P-6m2", "property": "refractive index and optical absorption", "method": {"name": "r²SCAN+rVV10 by independent particles, moved to HSE06's gap, without excitons, local fields, phonons or spin–orbit coupling", "program": "our DFT code", "known_error": "We have no test on magnets or with 4f electrons held in the core, and in our tests on 54 other crystals with direct gaps over 1.2 eV, it missed the refractive index measured below the gap by 3% on average."}, "notes": ["Spin–orbit coupling, which is left out, splits a partly filled f shell, and may change the gap and this spectrum markedly.", "The onsets share the error of HSE06's gap. We have no test on such magnets, and in our tests on 44 magnetic insulators of 3d metals HSE06 missed the measured gap by 0.7 eV on average.", "The remaining notes are on the crystal's structure and ground state.", "Pr is calculated as trivalent, with its 4f electrons held in the core, so their moment and levels are left out. Its PAW file is pslibrary's, regenerated with an added f projector that was set by agreement with VASP.", "r²SCAN leaves the 4f electron of trivalent Ce at the Fermi level, which can make an insulator a metal. A partly filled 4f shell has several states in r²SCAN, and a calculation can end in one that is up to 0.1 eV per atom above the lowest.", "r²SCAN+rVV10 can choose the wrong magnetic order, or give one to a crystal that really has none."], "caution": "Some of these results are doubtful; see the notes after them.", "values": {"refractive_index_at_long_wavelengths": 1.79, "electronic_permittivity": 3.22, "refractive_index_at_589_nm": 1.81, "refractive_index_at_589_nm_by_polarisation": {"across c": 1.85, "along c": 1.74}, "birefringence_at_long_wavelengths": 0.112, "birefringence_at_589_nm": 0.12, "abbe_number": 53, "onset_of_direct_absorption_at_1_per_μm_eV": 4.34, "onset_above_band_gap_eV": 0.02, "onset_of_direct_absorption_at_10_per_μm_eV": 7.09, "direct_absorption_at_589_nm_per_μm": 0, "efficiency_of_an_ideal_solar_cell_0.5_μm_thick_by_direct_absorption_percent": 0.0}, "structure": {"cell": {"a": 3.961, "c": 12.887}, "sites": [["Ce", "1a", 0, 0, 0], ["Pr", "1b", 0, 0, 0.5], ["H", "1c", "1/3", "2/3", 0], ["H", "1f", "2/3", "1/3", 0.5], ["Cl", "2h", "1/3", "2/3", 0.3614], ["Cl", "2i", "2/3", "1/3", 0.1377]], "relaxed_in": "r²SCAN+rVV10", "starting_structure": "a calculated one from the Open Quantum Materials Database"}, "ground_state": {"method": "r²SCAN+rVV10", "program": "our DFT code", "energy_above_hull_meV_per_atom": 0, "magnetic_order_without_the_4f_moments_of_Pr": "antiferromagnetic", "kind_of_order_is_decided_in_this_method": false}, "notes_on_the_results": {"notes": ["Every transition is moved up by 3.39 eV, which makes the least direct gap 4.34 eV, as in HSE06. That is also its band gap, to within 0.02 eV.", "The transition across r²SCAN+rVV10's least direct gap is forbidden or nearly so: its Kane energy 2|p|²/m is under 0.01 eV. No transition at that point up to 3.0 eV higher has a mean Kane energy of 1 eV.", "Some polarisation reaches 1 per μm at 4.34 eV, and each has done so by 5.09 eV. But they don't all reach it at once until 7.01 eV. By axis, it is first reached at 4.34 eV across c and 5.08 eV along c.", "Up to 11 eV, the mean ε₂, smoothed by 0.1 eV, has 5 peaks, of which the lowest in energy and the most prominent are 0.36 at 4.4 eV, 0.75 at 7.2 eV, 4.8 at 9.4 eV and 4.6 at 10.0 eV.", "The mean indices, the absorption, its onsets and the efficiency are from n and k averaged over the three principal polarisations, whose permittivities are the eigenvalues of the complex tensor. The electronic permittivity is the mean of those eigenvalues in the static limit, and so needn't be the mean index squared.", "The shift exceeds the gap that it corrects, so the strength of the absorption near the edge is uncertain. Where that absorption is strong, the index is uncertain too, even at long wavelengths. In a magnet one shift for all transitions is crude, and those within an ion's own shell, which colour many such crystals, are missing. Its magnetic order, with its orbitals, has less symmetry than the given structure, and so adds to any difference between polarisations. Domains, or warmth, would average that part out. Local fields would lower the index and the absorption most for light polarised perpendicular to its layers. In our tests on four layered semiconductors, that index less the one within the layers was 0.2 to 0.6 too high, so a large birefringence may be half the real one, and a small one many times too small or of the wrong sign. The 4f electrons of Pr are held in the core, so every transition from or to them is missing, and the real crystal can absorb light below these onsets. r²SCAN+rVV10 misplaces the f levels of Ce, so the transitions from or to them are unreliable.", "The order of its spins splits polarisations that the given structure makes alike, so the spread of the onsets is unsure, and the birefringence may owe something to that order.", "The remaining notes are on the crystal's structure and ground state.", "The magnetic order is undecided, since the states that were compared may fill their orbitals differently.", "Beside the open 4f shell of trivalent Ce, the gap in r²SCAN+rVV10 usually opens at the 4f levels, and one of this size was typically a third of HSE06's in our tests."]}, "run_times": {"this_property": ["Our DFT code, HSE06 single point with band energies (32 atoms, 15 k-points, bands at 5 k-points, spin-polarised): 17 min on 32 vCPUs (Intel Xeon).", "Our DFT code, r²SCAN+rVV10 single point with independent-particle optics, 2 runs (32 atoms, 64 k-points, spin-polarised): 3.5 min (1 k-point for the optics, 114 empty bands) and 54 min (199 empty bands, k·p interpolation between the k-points) on 16 vCPUs (Intel Xeon).", "Together these used 24 vCPU-hours."]}}